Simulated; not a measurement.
{"material": "amorphous SiO₂/largely crystalline HfO₂ with an oxide layer of 75% Zr and 25% P", "family": "dipole layers between amorphous silica and largely crystalline hafnia", "design": {"dopant": "P", "codopant": "Zr", "share": 75}, "added_cations_1e14_per_cm2": {"P": 1.81, "Zr": 5.44}, "method": "Learned potentials made this structure. NEP89 quenched the two films, and PET-MAD relaxed them, and then, with every mass set to 25 u, melted the middle of the stack at 5000 K, held it at 3200 K for 4.5 ps, cooled it to 1400 K in 9 ps and then to 100 K, and relaxed it. r²SCAN at 500 eV (PAW, Γ point, dipole correction) then relaxed it for up to 12 steps, towards 0.12 eV/Å. Atoms tagged 0 stayed where the potentials put them, and those tagged 2 moved as one body. The undoped stacks' and crystalline oxides' values were calculated beforehand in the DFT code, with the same PAW files. A threshold shift is the vacuum step of a blank, which is the same stack with a layer of HfO₂, less this stack's. In trials with P alone, no chain of bonds joined the silica to the hafnia in 3 of 16 cells. The shift of such a cell is that of two separate faces with the oxide between them, and not of a bonded gate stack.", "check_against_measurements": "This method missed its check: for six elements, differences between mean shifts were 0.32 V off, where 0.25 was allowed and predicting no change gives 0.44. That supports a large change's direction, and not its size. The other quantities are unchecked. No measured shift was compared for P. No measured shift was compared for Zr.", "limits": "There is no silicon channel, gate metal or fixed charge, and the layer was put at the interface by hand. The potentials have no explicit long-range electrostatics. PET-MAD's energies favour large dipoles more than r²SCAN's do, so it probably exaggerates differences between layers. The slab's free faces can set its gap. The melt's height is fixed by an assumed volume for each oxide, which the added thickness mostly repeats.", "note": "This is one small glass. Its step scatters from glass to glass by 0.6 to 1.2 V, depending on the layer, so only the mean of many is a prediction. A state's shares are as the DFT code divides it among the atoms, and another division would give other shares.", "zero_of_the_shifts": "The blank only adds HfO₂ to HfO₂, which should shift nothing, yet its vacuum step lies 0.26 ± 0.05 V from that of the stack with no layer, for an unknown cause. So the zero of these shifts is unsure by about that much, and those from the blank were mostly more negative than the measured ones. This layer's mean shift is negative from the blank and positive from the stack with no layer, so the calculation doesn't show which way it moves a threshold.", "threshold_shift_of_all_cells_V": {"mean": -0.114, "standard_error": 0.075, "cells": 125, "mean_from_the_stack_with_no_layer": 0.138}, "r2SCAN": {"vacuum_step_hafnia_less_silica_eV": -2.346, "slab_gap_eV": 3.526, "highest_filled_state_shares": {"Si": 0.02, "O": 0.96, "Hf": 0.0, "Zr": 0.01, "P": 0.0}, "lowest_empty_state_shares": {"Si": 0.0, "O": 0.47, "Hf": 0.53, "Zr": 0.0, "P": 0.0}, "threshold_shift_V": 0.205, "largest_force_left_eV_per_angstrom": 0.087, "dopants": {"P": {"effective_coordination_number": 3.97, "oxygen_bond_angstrom": 1.543, "share_of_its_oxygens_on_Si": 0.0, "share_of_its_oxygens_on_Hf": 0.38}, "Zr": {"effective_coordination_number": 4.91, "oxygen_bond_angstrom": 2.065, "share_of_its_oxygens_on_Si": 0.41, "share_of_its_oxygens_on_Hf": 0.52}}, "Si_O_Si_bridges": 39, "oxygens_on_one_Si": 19, "O_O_bonds": 0}, "structure_from_the_learned_potentials": {"cell_angstrom": [10.5, 10.5, 30.0], "elements": "Si Si O O O Si O Si Si O O Si O O Si O O O O O O Si O O Si Si Si Si O O O Si O O O O Si O Si O O O O O Si O O O Si O O Si O Si O O Si O O O Si O Si O O O O O Si O Si O Hf O Hf O O O O O O O O O Hf Hf Hf Hf O O O O O O O Hf Hf Hf O O O O O Hf Hf O O O O Hf O Hf O O O Hf O Hf Hf O Hf O O Hf O O O O Hf Hf Hf O Hf O O O O O Hf O Hf O O O O O Zr O Zr O O Zr O P O O O Zr O Zr P O O O Zr O O O O", "tags": "1101001110111000010010110100001001100010000000110111110001011111001110111111111111212121212221121122212222212222121221221212122121211121211112221111111111111111111111111", "positions_angstrom": [[9.379, 7.311, 16.482], [5.626, 7.484, 9.729], [6.332, 1.3, 5.414], [2.64, 5.823, 13.111], [5.314, 8.679, 8.621], [4.929, 1.329, 6.267], [4.563, 1.613, 12.203], [7.718, 4.121, 10.752], [1.249, 9.452, 11.838], [9.841, 3.925, 7.141], [6.278, 3.402, 11.067], [9.849, 2.037, 11.702], [2.128, 8.096, 11.991], [1.359, 10.039, 5.66], [8.41, 9.022, 7.608], [3.289, 8.158, 5.841], [5.456, 6.79, 6.637], [7.825, 5.598, 11.392], [3.045, 9.826, 7.853], [9.927, 9.384, 7.179], [4.4, 6.5, 10.209], [8.284, 3.799, 7.602], [0.058, 6.507, 12.566], [0.818, 2.787, 11.602], [10.483, 0.13, 6.306], [6.797, 8.782, 12.353], [7.74, 1.018, 6.188], [6.879, 6.454, 7.332], [4.402, 2.863, 6.348], [0.426, 1.409, 7.176], [2.978, 2.393, 10.264], [3.821, 6.833, 6.62], [3.861, 0.31, 5.577], [6.785, 2.338, 13.511], [9.728, 1.614, 13.252], [8.003, 7.577, 7.003], [0.567, 2.962, 7.567], [3.082, 6.84, 8.098], [1.652, 3.335, 10.317], [7.867, 2.301, 7.175], [8.279, 9.181, 9.2], [9.19, 0.723, 5.434], [6.716, 6.516, 8.951], [3.444, 5.372, 5.993], [4.472, 10.071, 8.627], [1.948, 3.514, 6.993], [6.738, 7.469, 13.373], [4.29, 0.065, 10.132], [2.856, 9.693, 6.223], [8.654, 7.491, 14.912], [8.808, 3.227, 11.517], [3.325, 5.71, 9.293], [5.984, 8.302, 11.057], [6.245, 4.05, 16.224], [8.104, 3.951, 9.194], [0.556, 2.949, 9.185], [3.469, 4.04, 6.943], [0.193, 9.182, 10.608], [7.447, 10.14, 6.97], [0.417, 2.998, 15.431], [5.634, 2.839, 12.444], [0.446, 9.63, 13.229], [1.525, 6.982, 13.033], [10.079, 8.793, 16.549], [3.98, 4.497, 8.448], [5.157, 0.792, 7.801], [2.132, 4.922, 10.133], [9.321, 0.786, 10.758], [3.494, 1.087, 11.091], [7.414, 4.981, 6.907], [9.142, 9.663, 10.554], [8.349, 8.93, 11.804], [6.556, 5.09, 20.918], [10.37, 3.932, 18.021], [7.871, 1.842, 20.294], [6.106, 3.081, 20.924], [4.448, 1.828, 18.696], [2.388, 4.173, 18.445], [9.049, 0.176, 20.586], [0.461, 9.335, 19.377], [7.828, 4.971, 19.562], [0.62, 5.359, 20.25], [2.376, 9.517, 24.578], [8.331, 1.604, 18.446], [2.374, 2.832, 23.052], [0.333, 7.285, 20.053], [5.873, 8.081, 23.058], [6.605, 7.48, 15.462], [4.124, 6.678, 22.572], [7.846, 3.851, 16.446], [9.375, 9.513, 24.582], [7.623, 9.2, 22.765], [2.373, 1.456, 24.525], [5.916, 8.04, 20.874], [6.336, 10.084, 13.142], [4.126, 0.167, 24.15], [8.687, 6.307, 13.066], [8.763, 5.071, 17.837], [2.374, 6.707, 24.527], [0.624, 9.2, 22.762], [0.627, 6.679, 22.571], [4.878, 5.587, 20.117], [0.624, 3.95, 22.759], [5.874, 2.833, 23.052], [7.625, 0.166, 24.151], [2.372, 4.265, 24.579], [7.622, 6.68, 22.572], [9.173, 7.944, 20.97], [4.123, 1.429, 22.568], [7.624, 5.416, 24.151], [0.626, 1.428, 22.566], [9.374, 2.832, 23.052], [6.244, 0.335, 20.448], [5.875, 4.261, 24.581], [9.452, 2.932, 20.926], [4.124, 5.416, 24.153], [7.625, 1.428, 22.568], [7.621, 9.214, 20.342], [0.625, 5.416, 24.15], [9.375, 6.703, 24.525], [0.877, 3.494, 19.826], [4.124, 3.951, 22.764], [2.934, 10.328, 20.45], [9.374, 8.082, 23.056], [1.864, 0.883, 14.717], [4.127, 9.203, 22.761], [9.374, 1.452, 24.521], [6.051, 5.324, 15.175], [2.375, 8.083, 23.055], [4.338, 1.156, 20.476], [0.625, 0.167, 24.148], [8.697, 4.623, 13.951], [4.138, 7.372, 20.151], [2.298, 7.698, 20.824], [5.874, 9.51, 24.586], [10.114, 5.831, 16.159], [9.375, 4.263, 24.579], [2.355, 2.487, 20.906], [3.908, 3.201, 17.477], [0.532, 1.457, 19.16], [1.016, 0.32, 20.629], [5.875, 1.451, 24.519], [7.625, 3.951, 22.762], [5.871, 6.702, 24.527], [0.222, 0.686, 16.44], [5.422, 2.639, 15.874], [1.004, 9.433, 15.129], [2.728, 9.035, 16.385], [1.292, 4.823, 16.769], [5.468, 4.481, 17.576], [4.323, 7.138, 15.772], [9.606, 0.039, 18.168], [7.808, 6.816, 17.024], [1.225, 1.716, 15.817], [3.028, 4.382, 15.756], [6.17, 9.34, 15.777], [2.217, 6.664, 17.125], [4.04, 5.298, 14.346], [4.083, 7.882, 18.197], [8.755, 2.736, 14.501], [3.315, 7.708, 16.843], [4.756, 4.006, 13.121], [9.882, 6.845, 18.301], [2.271, 2.11, 16.833], [6.268, 0.662, 14.884], [7.979, 1.112, 15.508], [8.062, 9.272, 18.492], [1.442, 7.572, 14.548], [2.224, 0.236, 11.631]]}, "structure_after_r2SCAN": {"cell_angstrom": [10.5, 10.5, 30.0], "elements": "Si Si O O O Si O Si Si O O Si O O Si O O O O O O Si O O Si Si Si Si O O O Si O O O O Si O Si O O O O O Si O O O Si O O Si O Si O O Si O O O Si O Si O O O O O Si O Si O Hf O Hf O O O O O O O O O Hf Hf Hf Hf O O O O O O O Hf Hf Hf O O O O O Hf Hf O O O O Hf O Hf O O O Hf O Hf Hf O Hf O O Hf O O O O Hf Hf Hf O Hf O O O O O Hf O Hf O O O O O Zr O Zr O O Zr O P O O O Zr O Zr P O O O Zr O O O O", "tags": "1101001110111000010010110100001001100010000000110111110001011111001110111111111111212121212221121122212222212222121221221212122121211121211112221111111111111111111111111", "positions_angstrom": [[9.392, 7.104, 16.489], [5.621, 7.476, 9.718], [6.332, 1.3, 5.414], [2.659, 5.697, 13.016], [5.314, 8.679, 8.621], [4.929, 1.329, 6.267], [4.537, 1.528, 12.209], [7.699, 4.051, 10.749], [1.243, 9.368, 11.836], [9.841, 3.925, 7.141], [6.266, 3.316, 11.066], [9.877, 1.997, 11.663], [2.14, 8.018, 11.964], [1.359, 10.039, 5.66], [8.41, 9.022, 7.608], [3.289, 8.158, 5.841], [5.456, 6.79, 6.637], [7.802, 5.521, 11.402], [3.045, 9.826, 7.853], [9.927, 9.384, 7.179], [4.399, 6.491, 10.204], [8.284, 3.799, 7.602], [0.079, 6.404, 12.545], [0.808, 2.815, 11.604], [10.483, 0.13, 6.306], [6.826, 8.724, 12.345], [7.74, 1.018, 6.188], [6.879, 6.454, 7.332], [4.402, 2.863, 6.348], [0.426, 1.409, 7.176], [2.958, 2.365, 10.285], [3.821, 6.833, 6.62], [3.861, 0.31, 5.577], [6.779, 2.233, 13.498], [9.773, 1.512, 13.196], [8.003, 7.577, 7.003], [0.567, 2.962, 7.567], [3.082, 6.84, 8.098], [1.652, 3.335, 10.315], [7.867, 2.301, 7.175], [8.279, 9.181, 9.2], [9.19, 0.723, 5.434], [6.716, 6.516, 8.951], [3.444, 5.372, 5.993], [4.472, 10.071, 8.627], [1.948, 3.514, 6.993], [6.795, 7.407, 13.367], [4.26, 0.037, 10.133], [2.856, 9.693, 6.223], [8.689, 7.321, 14.921], [8.78, 3.144, 11.519], [3.321, 5.71, 9.288], [6.001, 8.26, 11.058], [6.226, 3.894, 16.169], [8.104, 3.951, 9.194], [0.556, 2.949, 9.185], [3.469, 4.04, 6.943], [0.192, 9.108, 10.604], [7.447, 10.14, 6.97], [0.412, 2.803, 15.432], [5.623, 2.737, 12.438], [0.441, 9.472, 13.241], [1.557, 6.871, 12.981], [10.102, 8.583, 16.572], [3.98, 4.497, 8.448], [5.157, 0.792, 7.801], [2.131, 4.918, 10.125], [9.377, 0.756, 10.7], [3.454, 1.041, 11.095], [7.414, 4.981, 6.907], [9.157, 9.635, 10.539], [8.364, 8.93, 11.802], [6.576, 4.795, 20.913], [10.35, 3.703, 18.0], [7.865, 1.568, 20.256], [6.1, 2.79, 20.913], [4.451, 1.642, 18.681], [2.388, 3.946, 18.443], [9.036, -0.093, 20.534], [0.478, 9.077, 19.389], [7.813, 4.674, 19.533], [0.53, 5.086, 20.225], [2.379, 9.212, 24.558], [8.329, 1.339, 18.411], [2.377, 2.528, 23.032], [0.334, 7.028, 20.028], [5.876, 7.777, 23.038], [6.622, 7.324, 15.436], [4.127, 6.373, 22.552], [7.824, 3.675, 16.387], [9.378, 9.208, 24.563], [7.626, 8.895, 22.745], [2.376, 1.152, 24.505], [5.921, 7.765, 20.864], [6.312, 10.005, 13.136], [4.129, -0.138, 24.13], [8.709, 6.2, 13.051], [8.744, 4.841, 17.803], [2.377, 6.402, 24.508], [0.627, 8.895, 22.742], [0.63, 6.374, 22.551], [4.905, 5.306, 20.116], [0.627, 3.645, 22.74], [5.877, 2.529, 23.032], [7.628, -0.139, 24.131], [2.375, 3.96, 24.559], [7.626, 6.375, 22.552], [9.173, 7.666, 20.952], [4.126, 1.124, 22.548], [7.628, 5.112, 24.131], [0.63, 1.123, 22.547], [9.377, 2.528, 23.032], [6.253, 0.07, 20.401], [5.878, 3.956, 24.561], [9.442, 2.646, 20.917], [4.127, 5.112, 24.133], [7.628, 1.124, 22.548], [7.619, 8.94, 20.314], [0.628, 5.111, 24.13], [9.378, 6.399, 24.505], [0.878, 3.243, 19.777], [4.128, 3.646, 22.744], [2.968, 10.064, 20.395], [9.377, 7.778, 23.036], [1.85, 0.689, 14.71], [4.13, 8.898, 22.741], [9.377, 1.148, 24.501], [6.03, 5.178, 15.144], [2.378, 7.778, 23.035], [4.358, 0.9, 20.434], [0.628, -0.138, 24.128], [8.713, 4.522, 13.939], [4.154, 7.087, 20.149], [2.308, 7.399, 20.813], [5.877, 9.206, 24.566], [10.133, 5.63, 16.141], [9.378, 3.958, 24.559], [2.346, 2.201, 20.886], [3.92, 3.012, 17.448], [0.519, 1.201, 19.149], [1.054, 0.07, 20.601], [5.878, 1.146, 24.5], [7.628, 3.646, 22.742], [5.874, 6.397, 24.507], [0.228, 0.494, 16.451], [5.419, 2.465, 15.842], [1.011, 9.246, 15.135], [2.707, 8.847, 16.454], [1.283, 4.608, 16.752], [5.464, 4.304, 17.538], [4.31, 6.979, 15.776], [9.614, -0.221, 18.162], [7.81, 6.607, 16.997], [1.214, 1.522, 15.811], [3.017, 4.21, 15.734], [6.203, 9.184, 15.757], [2.208, 6.456, 17.132], [3.996, 5.184, 14.326], [4.086, 7.634, 18.214], [8.75, 2.609, 14.421], [3.302, 7.508, 16.862], [4.747, 3.894, 13.134], [9.871, 6.613, 18.284], [2.281, 1.916, 16.811], [6.287, 0.521, 14.893], [8.023, 0.97, 15.441], [8.068, 8.999, 18.474], [1.523, 7.42, 14.519], [2.185, 0.182, 11.637]]}, "run_times": ["melt and quench of 2 cells with the learned potential PET-MAD, 64 runs (169 atoms): 2,249 to 5,240 s each on 4 vCPUs (AMD EPYC, Intel Xeon).", "r²SCAN relaxation, 126 runs (169 atoms): 118 to 813 s each on 16 vCPUs (AMD EPYC, Intel Xeon).", "HSE06 single point, 3 runs (169 atoms): 500 to 731 s each on 16 vCPUs (AMD EPYC)."]}